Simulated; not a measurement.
{"formula": "Sr5CaZn4", "space_group": "P4/mmm", "property": "orbital make-up of the electronic states", "method": {"name": "r²SCAN, with Löwdin's projections of the states", "program": "our DFT code", "known_error": "In our tests on 61 crystals, our DFT code and VASP agreed within 0.05 eV on a centre and 1 point on a share nine times in ten, but another choice of orbitals often changes a share by 10 to 60% of itself, and typically moves a centre by 0.1 eV, or by 0.3 for an early metal's d and 0.7 for a metal's p."}, "notes": ["Our DFT code projects the states on free atoms' orbitals, made orthogonal by Löwdin's method, and our own script averages over energy, so counts and shares are approximate.", "A shell's centre is the mean energy of the middle 80% of its filled states, over all its element's atoms, and its marks are the means around their 10% and 90% points. Its count includes its share of the bonds, so a formally empty shell has one too.", "In our tests against measurement (in arXiv:1505.05245 and arXiv:2007.11150), r²SCAN put the d states of Zn and Cd 1.6 to 3.2 eV too high.", "Energies are from the Fermi level, and states are counted down to −17 eV. A shell may have gaps between its marks, so its centre is a mean and needn't be a level. Weight in a distant band can pull a mark far out, and the centre too.", "Densities of states are of both spins, and are converged to about 5%, except beside narrow peaks and in dips. Those at the Fermi level are averaged over about 0.1 eV, so beside a steep edge they take in its tail.", "The rest of the states lies in shells that aren't named, such as most elements' outer s, or in no orbital, as between the atoms. Most metals' empty p shells aren't projected on, so their neighbours' counts and shares take in part of that weight.", "The empty d shells of Sr and Ca are projected on for the shares, and not for the counts.", "The d shells of Sr and Ca are wide enough to take in part of the neighbours' states, so their weight at the Fermi level can be too high."], "values": {"filled_shells": {"Zn 3d": {"electrons_per_atom": 10.0, "centre_eV": -7.18, "lower_mark_eV": -7.2, "upper_mark_eV": -7.1}}, "states_at_the_fermi_level_per_eV_per_atom": 0.77, "mean_states_per_eV_per_atom_in_ranges_from_the_fermi_level": {"−1.5 to 0 eV": 0.66, "−0.3 to 0 eV": 0.87, "0 to 0.3 eV": 0.72, "0 to 1.5 eV": 0.78}, "shares_at_the_fermi_level_percent": {"Sr 4d": 55, "Ca 3d": 10, "the rest": 35}, "states_at_the_fermi_level_per_eV_per_atom_of_its_element": {"Sr 4d": 0.85, "Ca 3d": 0.73, "Zn 3d": 0.005}}, "structure": {"cell": {"a": 3.913, "c": 21.615}, "sites": [["Sr", "1a", 0, 0, 0], ["Sr", "2g", 0, 0, 0.1785], ["Sr", "2g", 0, 0, 0.355], ["Ca", "1d", 0.5, 0.5, 0.5], ["Zn", "2h", 0.5, 0.5, 0.0886], ["Zn", "2h", 0.5, 0.5, 0.2697]], "relaxed_in": "r²SCAN", "starting_structure": "a calculated one from the Alexandria database"}, "ground_state": {"method": "r²SCAN", "program": "our DFT code", "energy_above_hull_meV_per_atom": 43, "magnetic_order": "none"}, "notes_on_the_results": {"notes": ["Within 1.5 eV of the Fermi level the density of states, per eV and atom and averaged over about 0.1 eV, is highest (0.99) at +1.15 eV. Within 1.5 eV of the Fermi level it is lowest (0.26) at the lower end of that range."]}, "run_times": {"this_property": ["Our DFT code, r²SCAN single point with density of states, 2 runs (10 atoms, 243 k-points, 867-point k-mesh for the density of states): 17 to 19 s each on 16 vCPUs (AMD EPYC).", "Of these, the runs added for the analysis of the shells (methods run: r²SCAN) used 4.5 vCPU-minutes.", "Of these, the runs added for the analysis of the Fermi level (methods run: r²SCAN) used 5.1 vCPU-minutes.", "A calculation may also rest on runs that weren't added for it."]}}